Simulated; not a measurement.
{"formula": "CuInZrSe2S", "space_group": "Cmcm", "property": "electric field gradients and quadrupole couplings", "method": {"name": "r²SCAN", "program": "dft", "known_error": "In our tests on 74 crystals, 83 quadrupole couplings of various elements lay typically 10% from the measured ones, and within 25% four times in five, though small ones can be far off."}, "notes": ["The gradients are for atoms at rest. Vzz is the tensor's principal value of largest size. A coupling is the size of eQVzz/h, for the isotope's tabulated quadrupole moment Q (Stone, IAEA, INDC(NDS)-0833, 2021).", "Spin–orbit coupling is left out, which can move the gradients at and beside In. In our tests it moved some heavy elements' by next to nothing, and Bi's in Bi₂Se₃ by over half.", "The remaining notes are on the crystal's structure and ground state.", "r²SCAN puts Cu's and Ag's filled d levels too high, so such a compound's gap is typically 0.6 to 1.1 eV too narrow, and can close."], "caution": "Some of these results are doubtful; see the notes after them.", "structure": {"cell": {"a": 3.806, "b": 14.279, "c": 9.879}, "sites": [["Cu", "4c", 0, 0.4661, 0.25], ["In", "4c", 0, 0.7334, 0.25], ["Zr", "4a", 0, 0, 0], ["Se", "8f", 0, 0.3688, 0.0506], ["S", "4c", 0, 0.0593, 0.25]], "relaxed_in": "r²SCAN", "starting_structure": "a calculated one from the Open Quantum Materials Database"}, "values": {"sites": {"Cu": {"Vzz_1e21_V_per_m2": 1.74, "asymmetry": 0.52, "Vzz_axis": "along c", "isotope": "63Cu", "quadrupole_coupling_size_MHz": 9.25, "highest_NQR_line_MHz": 4.83}, "In": {"Vzz_1e21_V_per_m2": 1.08, "asymmetry": 0.44, "isotope": "115In", "quadrupole_coupling_size_MHz": 20.1, "highest_NQR_line_MHz": 3.29}, "Zr": {"Vzz_1e21_V_per_m2": -2.26, "asymmetry": 0.38, "isotope": "91Zr", "quadrupole_coupling_size_MHz": 9.63, "highest_NQR_line_MHz": 2.81}, "Se": {"Vzz_1e21_V_per_m2": 7.54, "asymmetry": 0.37}, "S": {"Vzz_1e21_V_per_m2": -2.51, "asymmetry": 0.9, "isotope": "33S", "quadrupole_coupling_size_MHz": 4.22, "highest_NQR_line_MHz": 2.38}}}, "ground_state": {"method": "r²SCAN", "program": "dft", "energy_above_hull_meV_per_atom": 48, "magnetic_order": "none"}, "notes_on_the_results": {"notes": ["By Löwdin's projections, Cu's d orbitals hold 9.73 electrons, and dxy + dx²−y² − (dxz + dyz)/2 − dz² is +0.04, with z along the axis of Vzz. These counts move charge from anions to cations, so they compare only between sites with like neighbours, and to about 0.03 electron. A positive imbalance makes Vzz more positive, but uneven p orbitals, which aren't counted, often outweigh it.", "Where the asymmetry is near 1, Vzz's sign and axis say little."]}, "run_times": {"this_property": ["r²SCAN single point with electric field gradients (12 atoms, 144 k-points): 20 s on 4 vCPUs (AMD EPYC).", "r²SCAN single point (12 atoms, 144 k-points): 25 s on 4 vCPUs (AMD EPYC).", "Together these used 3.0 vCPU-minutes."]}}